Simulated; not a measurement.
{"formula": "MnTiO3", "space_group": "Pnma", "property": "band gap", "method": {"name": "HSE06, without phonons or spin–orbit coupling", "program": "dft", "known_error": "In our tests on 44 magnetic insulators of 3d metals, HSE06 missed the measured gap, mostly an edge of absorption, by 0.7 eV on average, and was usually too wide."}, "notes": ["HSE06's band edges were sought on its k-mesh, at points where the ground state's bands lie at or near their edges, and where its own levels pointed to a narrower gap. So a place that symmetry doesn't fix is usually taken from those bands, and is only rough.", "Excitations within a partly filled d shell can absorb light far below this gap.", "Coordinates of k are in the reciprocal axes of the conventional cell.", "The remaining notes are on the crystal's structure and ground state.", "A real form can lie above another if it is made at high pressure or temperature. DFT can also misrank two forms, as r²SCAN puts rutile above anatase, and hcp Co above bcc.", "r²SCAN+U can choose the wrong magnetic order, or give one to a crystal that really has none."], "caution": "The crystal's structure or ground state is in some doubt; see the notes after the results.", "structure": {"cell": {"a": 5.35, "b": 7.494, "c": 5.158}, "sites": [["Mn", "4c", 0.0527, 0.25, 0.4874], ["Ti", "4a", 0, 0, 0], ["O", "4c", 0.4545, 0.25, 0.6146], ["O", "8d", 0.1946, 0.5602, 0.6904]], "relaxed_in": "r²SCAN+U (U = 1.7 eV on Mn and 1.4 eV on Ti)", "starting_structure": "a calculated one from the Materials Project"}, "values": {"band_gap_eV": 2.89, "gap_type": "indirect", "valence_top_at": "near k = (0.1, 0.38, 0.42)", "conduction_bottom_at": "Γ", "least_direct_gap_eV": 2.97, "least_direct_gap_at": "zone-boundary point k = (0.5, 0, 0.5)", "sizes_of_the_largest_moments_within_atomic_spheres_μB": {"Mn": 4.2}}, "measured": ["Measured on TiMnO3 (R-3): ordered moment 4.529 μB (for Mn, 5 K, neutron powder diffraction).", "Measured on MnTiO3 (I, R-3): ordered moment 4.55 μB (for Mn, neutron diffraction).", "Measured on TiMnO3 (R-3): ordered moment 4.55 μB (powder, for Mn, 4.2 K, neutron diffraction)."], "ground_state": {"method": "r²SCAN+U", "program": "dft", "energy_above_hull_meV_per_atom": 51, "band_gap_eV": 2.02, "magnetic_order": "antiferromagnetic"}, "notes_on_the_results": {"notes": ["The remaining notes are on the crystal's structure and ground state.", "The crystal lies 51 meV per atom above another structure of this formula, a measured one (COD 9007384) in space group R-3."]}, "run_times": {"this_property": ["HSE06 single point with band energies (20 atoms, 32 k-points, bands at 2 k-points, spin-polarised): 91 s on 16 vCPUs (Intel Xeon)."]}}